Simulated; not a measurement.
{"formula": "CuGa5O8", "space_group": "F-43m", "property": "lattice thermal conductivity", "of": {"temperature_K": 600}, "method": {"name": "the phonons' Boltzmann equation with three-phonon, four-phonon and isotope scattering but none by electrons, and wave-like tunnelling between branches, on forces from r²SCAN", "program": "The DFT code, phono3py 4.13 and FourPhonon 1.3, with our own scripts for the force constants", "known_error": "In our test on six metals, against the lattice's part in published calculations that have the electrons' scattering, three came within 15% and three were about 2 to 4 times too high, and four carbides and nitrides that we checked for their high values were 4 to 9 times too high."}, "notes": ["The crystal is taken as perfectly ordered, and any mixing of its elements on one kind of site, as in a solid solution, would usually lower the conductivity, and greatly if their masses differ widely.", "The conductivity is a mean over directions, for the perfect lattice as it is at 0 K, whether or not that survives to this temperature.", "The force constants were fitted to the forces in 56 randomly displaced supercells, without the long-range forces of Born charges, which need a gap.", "In r²SCAN the crystal has no gap, or one of under 0.1 eV. Heat that electrons carry, which is most of a good metal's, is left out, and so is their scattering of phonons. In our test, InAs, InSb and black phosphorus, whose calculated gaps are under 0.1 eV, came within 13% of their measured conductivities. Cu, TiC and θ-TaN came within 15% of the lattice's part in published calculations that have that scattering, but W was 4 times as high. Al was about 2 to 3.5 times as high as published even without it. TiN, HfN, TaC and NbC, which were checked for their high values, were 4 to 9 times as high as published lattice parts.", "The strongest bonds set the cubic forces' share, which says little of a loosely held atom.", "The carriers' medians are weighted by the heat that each mode carries, and that of the free path needn't be the product of the other two. These medians follow whichever modes still carry the heat, so more scattering can raise them.", "Branches are counted from the lowest at each wavevector.", "The phonons' mesh has 729 wavevectors, and a listed mode's share of the heat is that of all its equivalent wavevectors together. The modes nearest Γ also stand for the longer waves that the mesh misses, so their shares, and those of the lowest frequencies, depend on the mesh. The four-phonon rates are sampled at random, so the lifetime and share of a mode that is scattered mostly that way can be far off.", "Tunnelling between branches is in the conductivity, and is left out of the shares of the heat and of the medians.", "The grains' walls are taken to scatter every phonon.", "An element's sites are numbered in the order in which the structure lists them.", "The heat capacity and the diffusivity too are the vibrations' alone.", "The supercells' electrons are smeared by 0.2 eV, which weakens any anomaly that comes from the Fermi surface.", "Wavevectors q are in the reciprocal axes of the conventional cell.", "The remaining notes are on the crystal's structure and ground state.", "r²SCAN binds monovalent Cu in oxides too weakly against divalent Cu and the metal, by about 0.1 eV for each Cu atom in our test against measurement. So it makes Cu₂O unstable against CuO and Cu, though the real one is stable.", "r²SCAN puts Cu's and Ag's filled d levels too high, so such a compound's gap is typically 0.8 to 1.5 eV too narrow, and can close."], "caution": "Some of these results are doubtful; see the notes after them.", "values": {"conductivity_W_per_m_K": 2.1, "isotopically_pure_conductivity_W_per_m_K": 2.1, "conductivity_in_100_nm_grains_W_per_m_K": 1.8, "frequency_below_which_heat_is_carried_in_100_nm_grains_cm-1": {"50%": 90, "90%": 373}, "percent_of_heat_by_the_lowest_three_branches_in_100_nm_grains": 54, "lattice_thermal_diffusivity_mm2_per_s": 0.57, "isochoric_heat_capacity_MJ_per_m3_K": 3.73, "heat_carriers": {"median_free_path_nm": 5.5, "median_speed_km_per_s": 3.0, "median_lifetime_ps": 1.8, "percent_of_heat_capacity_that_carries_half_the_heat": 0.67}, "frequency_below_which_heat_is_carried_cm-1": {"50%": 59, "90%": 353}, "percent_of_heat_by_frequency_cm-1": {"0 to 50": 29, "50 to 100": 31, "100 to 150": 7, "150 to 200": 9, "200 to 250": 5, "250 to 300": 5, "300 to 350": 2, "350 to 400": 4, "400 to 450": 2, "over 450": 5}, "percent_of_heat_by_branch": {"1": 20, "2": 19, "3": 23, "4": 1, "5": 1, "6": 1, "7 to 42": 34}, "modes_that_carry_the_most_heat": [{"branch": 3, "at": "q = (1/9, 1/9, 1/9)", "equivalent_wavevectors": 8, "frequency_cm-1": 53, "speed_km_per_s": 6.6, "lifetime_ps": 5.5, "percent_of_heat": 9.1}, {"branch": 1, "at": "q = (1/9, 1/9, 1/9)", "equivalent_wavevectors": 8, "frequency_cm-1": 24, "speed_km_per_s": 3.0, "lifetime_ps": 26, "percent_of_heat": 8.8}, {"branch": 2, "at": "q = (1/9, 1/9, 1/9)", "equivalent_wavevectors": 8, "frequency_cm-1": 24, "speed_km_per_s": 3.0, "lifetime_ps": 26, "percent_of_heat": 8.8}, {"branch": 3, "at": "q = (2/9, 0, 0)", "equivalent_wavevectors": 6, "frequency_cm-1": 57, "speed_km_per_s": 6.3, "lifetime_ps": 8.2, "percent_of_heat": 8.7}, {"branch": 2, "at": "q = (1/3, 1/9, 1/9)", "equivalent_wavevectors": 24, "frequency_cm-1": 48, "speed_km_per_s": 3.1, "lifetime_ps": 3.0, "percent_of_heat": 2.3}, {"branch": 2, "at": "q = (2/9, 0, 0)", "equivalent_wavevectors": 6, "frequency_cm-1": 32, "speed_km_per_s": 3.2, "lifetime_ps": 7.9, "percent_of_heat": 2.2}, {"branch": 1, "at": "q = (2/9, 0, 0)", "equivalent_wavevectors": 6, "frequency_cm-1": 32, "speed_km_per_s": 3.2, "lifetime_ps": 7.9, "percent_of_heat": 2.2}, {"branch": 1, "at": "q = (2/9, 2/9, 0)", "equivalent_wavevectors": 12, "frequency_cm-1": 37, "speed_km_per_s": 2.8, "lifetime_ps": 5.9, "percent_of_heat": 2.1}], "heat_capacity_weighted_anharmonic_linewidth_percent_of_frequency": 6.2, "cubic_forces_at_classical_thermal_displacements_percent_of_harmonic": 23, "four_phonon_percent_of_heat_carrying_phonons_scattering": 20, "tunnelling_percent_of_conductivity": 30}, "structure": {"cell": {"a": 8.326}, "sites": [["Cu", "4a", 0, 0, 0], ["Ga", "4c", 0.25, 0.25, 0.25], ["Ga", "16e", 0.6284, 0.6284, 0.6284], ["O", "16e", 0.3833, 0.3833, 0.3833], ["O", "16e", 0.862, 0.862, 0.862]], "relaxed_in": "r²SCAN", "starting_structure": "a calculated one from the Alexandria database"}, "ground_state": {"method": "r²SCAN", "program": "dft", "energy_above_hull_meV_per_atom": 82, "magnetic_order": "none"}, "notes_on_the_results": {"notes": ["The conductivity would be 20% higher without four-phonon scattering, and unchanged in the relaxation-time approximation.", "Our own correction for the longest sound waves, which phono3py's mesh samples poorly, gives 12% of the conductivity.", "Tunnelling isn't calculated again for the mean values without four-phonon scattering, with one isotope of each element and in grains, but is held at 0.65 W/(m K).", "By the fitted force constants, the lowest optical mode at Γ is 112 cm⁻¹, with 91% of its kinetic energy on Ga (91% on Ga2); and the lowest mode of the waves that double the cell, at L, is 66 cm⁻¹, moving the atoms mostly across the wavevector, with 50% of its kinetic energy on Ga (45% on Ga2), 35% on Cu and 14% on O.", "At 600 K its phonons are strongly damped. Heat then also shifts their frequencies, which is left out, and can change the value by a third or more.", "A separate calculation of its harmonic spectrum, by frozen waves, found no imaginary mode at its own wavevectors."]}, "run_times": {"this_property": ["Drawing of randomly displaced supercells: 1 s on 4 vCPUs (Intel Xeon).", "r²SCAN single point, 60 runs: from 18 s (42 atoms, 50 k-points) to 96 s (70 atoms, 72 k-points) on 16 vCPUs (AMD EPYC), summing to 41 min.", "phono3py and FourPhonon, phonon Boltzmann transport with three-phonon scattering and randomly sampled four-phonon processes, after a fit of force constants to given forces (14 atoms, 729 three-phonon q-points): 87 s on 16 vCPUs (Intel Xeon).", "Together these used 11 vCPU-hours."]}}